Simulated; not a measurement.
{"formula": "SrCr6S8", "space_group": "R-3", "property": "altermagnetism and spin splitting", "method": {"name": "r²SCAN", "program": "dft", "known_error": "Its classing of a given order agreed with a second analysis for all 137 antiferromagnets in our tests, so it is as sure as the calculated order and structure."}, "notes": ["These values belong to the calculated collinear order, which may well not be the real one, and another order would have others.", "The remaining notes are on the crystal's structure and ground state.", "r²SCAN can give a metal moments that are too large, or that the real one lacks, and can choose the wrong order.", "r²SCAN's large moments on Cr made several metals' volumes over 5% too large in our tests.", "r²SCAN puts the magnetic metals Cr, Fe and Co too low in energy beside many of their compounds, so this crystal's energy above the hull may be too high."], "caution": "The crystal's structure or ground state is in some doubt; see the notes after the results.", "values": {"is_altermagnet": false, "largest_spin_moment_within_a_sphere_μB": 2.88}, "structure": {"cell": {"a": 9.285, "c": 11.37}, "sites": [["Sr", "3a", 0, 0, 0], ["Cr", "18f", 0.018, 0.1924, 0.3947], ["S", "6c", 0, 0, 0.2558], ["S", "18f", 0.0212, 0.388, 0.2511]], "relaxed_in": "r²SCAN", "starting_structure": "a calculated one from the Alexandria database"}, "ground_state": {"method": "r²SCAN", "program": "dft", "energy_above_hull_meV_per_atom": 29, "magnetic_order": "antiferromagnetic"}, "notes_on_the_results": {"notes": ["In the calculated order, spins are opposed in 2/3 of the Cr–Cr pairs at 2.94 Å and in 2/3 at 2.96 Å. The real crystal's pattern can be another.", "It isn't an altermagnet, since a translation takes one spin's atoms to the other's, which makes the two spins' bands the same at every k-point. None of the orders that were searched is one.", "The remaining notes are on the crystal's structure and ground state.", "In its magnetic order, a distortion strains the crystal by up to 0.8% and shifts atoms by up to 0.06 Å, which is averaged out in the structure that is given.", "The ground state's bands, in r²SCAN, touch or overlap only slightly, and that functional can close a real gap."]}}